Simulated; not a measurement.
{"formula": "Bi3MgZn2O8", "space_group": "P-1", "property": "relaxed structure and formation energy", "method": {"name": "r²SCAN", "program": "dft", "known_error": "On oxides and halides in our tests, it missed measured formation enthalpies by 0.07 eV per atom and volumes by 1% on average. Its competing phases and elements may have used any of our builds. Put on one zero, their energies agreed within 0.13 meV per atom in nine of ten, but about one magnetic run in fifty ended in another state."}, "notes": ["A learned potential took the relaxation's first steps, and DFT finished it. No distortion of lower symmetry was looked for, except any that an order of spins or orbitals brings, so the crystal may be unstable against one.", "The values with spin–orbit coupling rest on a further run, with no atom moved and the spins started along c. All the others leave it out. In our tests on four compounds of Pb, formation energies lay 0.12 eV per atom below measured enthalpies on average without the coupling, and 0.03 below with it.", "The hull is built from a list of measured and predicted phases of these elements, in the same method. Most of those were relaxed by a learned potential and then loosely by DFT, which in a few left the potential's cell as it was.", "Without spin–orbit coupling, which lowers free atoms of Tl, Pb, Bi and Po, the cohesive energy is too high.", "The states at the Fermi level are averaged over about 0.1 eV.", "A label such as Bi1 counts that element's sites, in the structure's order.", "The relaxed crystal is itself among the listed phases, one from the Materials Project.", "Without a U, r²SCAN can turn an insulating oxide or halide with moments into a metal.", "r²SCAN can give a metal moments that are too large, or that the real one lacks, and can choose the wrong order."], "caution": "Some of these results are doubtful; see the notes after them.", "values": {"formation_energy_eV_per_atom": -1.514, "energy_above_hull_meV_per_atom": 78, "cohesive_energy_eV_per_atom": 3.96, "band_gap_eV": 0.0, "states_at_fermi_level_per_eV_per_atom": 0.2, "unenhanced_sommerfeld_coefficient_mJ_per_K2_per_mol_of_atoms": 0.47, "density_g_per_cm3": 7.42, "volume_Å3_per_atom": 14.55, "magnetic_order": "ferromagnetic", "kind_of_order_is_decided_in_this_method": false, "net_moment_μB_per_formula_unit": 0.57, "formation_energy_with_spin_orbit_eV_per_atom": -1.419, "band_gap_with_spin_orbit_eV": 0.0, "states_at_fermi_level_with_spin_orbit_per_eV_per_atom": 0.2, "dimensions_of_bonding": 3, "is_polar": false, "nearest_neighbours_Å": {"Zn–O": 1.89, "Mg–O": 2.06, "Bi–O": 2.08}, "neighbours": {"Bi1": "6 O (2 at 2.23, 2 at 2.25 and 2 at 2.26 Å) [BiO₆ octahedron, angles 79 to 101°]", "Bi2": "5 O (4 at 2.08 to 2.36 and 1 at 2.75 Å)", "Mg": "6 O (2 at 2.06, 2 at 2.09 and 2 at 2.26 Å) [MgO₆ octahedron, angles 83 to 97°]", "Zn": "4 O (1 at 1.89, 1 at 1.98 and 2 at 2.02 Å) [ZnO₄, with angles of 91 to 125°]", "O1 and O4": "1 Zn at 1.98 to 2.02 Å, 2 Bi at 2.17 to 2.36 Å and 1 Mg at 2.09 to 2.26 Å", "O2": "1 Zn at 2.02 Å and 2 Bi at 2.08 and 2.25 Å", "O3": "1 Zn at 1.89 Å, 1 Mg at 2.06 Å and 2 Bi at 2.23 and 2.75 Å"}, "shortest_distances_of_other_pairs_Å": {"Mg–Zn": 3.02, "Bi–Zn": 3.14, "Bi–Mg": 3.2, "Zn–Zn": 3.51, "Bi–Bi": 3.52}, "lowest_mixture_of_other_formulas": [{"formula": "Bi4O7", "space_group": "P-1", "share_of_atoms": 0.393, "formation_energy_eV_per_atom": -1.197, "structure_is_from": "the Materials Project"}, {"formula": "ZnO", "space_group": "P6_3mc", "share_of_atoms": 0.286, "formation_energy_eV_per_atom": -1.636, "structure_is_from": "the Materials Project"}, {"formula": "Bi2O3", "space_group": "P2_1/c", "share_of_atoms": 0.179, "formation_energy_eV_per_atom": -1.284, "structure_is_from": "the Materials Project"}, {"formula": "MgO", "space_group": "Fm-3m", "share_of_atoms": 0.143, "formation_energy_eV_per_atom": -2.973, "structure_is_from": "the Materials Project"}], "energy_above_that_mixture_meV_per_atom": 78}, "structure": {"cell": {"a": 5.295, "b": 6.393, "c": 6.637, "alpha": 100.73, "beta": 112.01, "gamma": 91.09}, "sites": [["Bi", "1a", 0, 0, 0], ["Bi", "2i", 0.2912, 0.6856, 0.5717], ["Mg", "1c", 0, 0.5, 0], ["Zn", "2i", 0.3809, 0.2423, 0.8349], ["O", "2i", 0.1342, 0.4554, 0.71], ["O", "2i", 0.1677, 0.9511, 0.7309], ["O", "2i", 0.2666, 0.7705, 0.1733], ["O", "2i", 0.3004, 0.2943, 0.1138]], "relaxed_in": "r²SCAN", "before_relaxation": {"source": "a calculated one from the Materials Project", "space_group": "P-1", "cell": {"a": 5.386, "b": 6.502, "c": 6.623, "alpha": 100.43, "beta": 111.98, "gamma": 90.88}, "sites": [["Bi", "1a", 0, 0, 0], ["Bi", "2i", 0.2855, 0.6856, 0.5656], ["Mg", "1c", 0, 0.5, 0], ["Zn", "2i", 0.3844, 0.2429, 0.8383], ["O", "2i", 0.1335, 0.4544, 0.7121], ["O", "2i", 0.171, 0.9544, 0.7308], ["O", "2i", 0.2672, 0.767, 0.179], ["O", "2i", 0.2975, 0.2925, 0.1198]]}}, "notes_on_the_results": {"notes": ["Through its 6 O, Bi1 shares edges with 2 Mg and 2 Zn, and corners with 6 Bi (Bi–O–Bi 119 to 133°) and 2 Zn. Through its 5 O, Bi2 shares edges with 1 Bi and 1 Mg, and corners with 3 Bi (Bi–O–Bi 119 to 133°), 2 Mg and 5 Zn. Through its 6 O, Mg shares edges with 4 Bi and 2 Zn, and corners with 4 Bi and 2 Zn. Through its 4 O, Zn shares edges with 1 Bi and 1 Mg, and corners with 6 Bi and 1 Mg.", "The formation energy is relative to rhombohedral Bi, hcp Mg, hcp Zn and O₂ molecules.", "Learned potentials relaxed some other structures of this formula and put them higher, and DFT didn't calculate them. The nearest are in space groups Cm and C2, and are estimated to lie about 85 and 215 meV per atom higher.", "The magnetic order is undecided, since no order with opposed spins was tried.", "Its Fermi level lies about 0.7 eV above a gap of about 0.3 eV, with 1 electron between them for every 14 atoms, and about 0.7 eV below a gap of about 1.3 eV, with 1 hole between them for every 14 atoms.", "By the formula's charges, its Bi has a partly filled s shell, so in the real crystal those ions may split into two valences, and have no moments. In our tests the lowest forms of BaBiO₃, SrBiO₃ and BiO₂ had two Bi sites and no moments."]}, "run_times": {"relaxation_and_ground_state": ["The learned potential PET-MAD, first guess at the structure, which DFT may not use (14 atoms): 16 s on 4 vCPUs (AMD EPYC).", "r²SCAN single point (14 atoms, 48 k-points, spin-polarised): 23 s on 4 vCPUs (AMD EPYC).", "r²SCAN single point, 5 runs (14 atoms): from 9 s (150 k-points, light settings) to 40 s (448 k-points, spin-polarised) on 16 vCPUs (AMD EPYC), summing to 91 s.", "r²SCAN relaxation (14 atoms, 216 k-points, spin-polarised, 7 steps): 47 s on 16 vCPUs (AMD EPYC).", "r²SCAN single point with band energies (14 atoms, 448 k-points, bands at 610 k-points, spin-polarised): 86 s on 16 vCPUs (AMD EPYC).", "r²SCAN single point with density of states (14 atoms, 120 k-points, 960-point k-mesh for the density of states, spin-polarised): 31 s on 16 vCPUs (AMD EPYC).", "r²SCAN+SOC single point with density of states (14 atoms, 120 k-points, 960-point k-mesh for the density of states): 7.1 min on 16 vCPUs (AMD EPYC).", "Together these used 3.1 vCPU-hours."]}}